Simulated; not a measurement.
{"formula": "SrMg2Sb2", "space_group": "P-3m1", "property": "point defect", "of": {"defect": "Li on Mg's site"}, "method": {"name": "HSE06 supercell at one k-point, with the atoms held where r²SCAN+rVV10 left them after a search in PBEsol, and corrected for its size", "program": "VASP 6.6.1, with our DFT code for the band gap and the permittivities, and pydefect 0.10.1 for the correction"}, "notes": ["Charges from +1 to −1 were calculated, in a supercell of 50 atoms whose images lie 11.3 Å apart. There, at one mean-value k-point, away from Γ, VASP relaxed eight defect structures with PBEsol, and then, with r²SCAN+rVV10, the best at each charge that the defect held. A relaxation stops, often at its first step in the second functional, once it is predicted to gain under 4 meV more in the first or 8 meV in the second, and that gain is counted. One that runs out of steps may have up to 50 meV left. The size correction (after Kumagai and Oba) uses a static permittivity of 13.2 to 14.6 by axis.", "Only the nearest neighbours are listed, so longer bonds may be left out.", "A shallow level's depth isn't the hybrid's own, since the model takes its mass and permittivity from the study in r²SCAN.", "The remaining notes are on the crystal's structure and ground state.", "The gap in r²SCAN+rVV10 is typically 20 to 30% too narrow, by our tests.", "With spin–orbit coupling a gap in r²SCAN+rVV10 is usually too narrow, so it needn't be nearer the real one than the gap without."], "caution": "Some of these results are doubtful; see the notes after them.", "structure": {"cell": {"a": 4.708, "c": 7.821}, "sites": [["Sr", "1a", 0, 0, 0], ["Mg", "2d", "1/3", "2/3", 0.3723], ["Sb", "2d", "1/3", "2/3", 0.7429]], "relaxed_in": "r²SCAN+rVV10", "starting_structure": "a measured one from the Crystallography Open Database"}, "values": {"host_band_gap_eV": 1.5, "stable_charges": [0, -1], "transition_levels": [{"charges": "0/-1", "above_valence_band_eV": 0.04, "below_conduction_band_eV": 1.47, "kind": "shallow acceptor"}]}, "ground_state": {"method": "r²SCAN+rVV10", "program": "our DFT code", "energy_above_hull_meV_per_atom": 0, "magnetic_order": "none"}, "notes_on_the_results": {"notes": ["VASP then ran HSE06 on two of the defect's structures and on the perfect cell, with the atoms held. Those are the states that were stable in r²SCAN or might become so, and the hybrid hasn't tested any other charge. The valence-band top is the perfect cell's highest level, moved by r²SCAN's step from its k-point to the true top, and the gap of 1.5 eV is HSE06's by our DFT code. These values leave out spin–orbit coupling, which narrows the ground state's gap by 0.21 eV.", "As the Fermi level rises through the gap, the defect's charge goes from 0 to −1. (0/−1) is shallow: no deeper state of its hole was found, and a hydrogen-like model with a calculated band mass of 0.47 free-electron masses binds it by roughly 0.035 eV. No positive state was found to be stable in the gap.", "Counting from the valence-band top, the study from r²SCAN+rVV10's energies, in the same gap, has (0/−1) shallow, about 0.035 eV from the valence-band top by a hydrogen-like model.", "At a charge of −1, it has 4 Sb at 2.85 to 2.94 Å and 3 Mg at 3.30 Å, where Mg had 4 Sb at 2.86 to 2.90 Å and 3 Mg at 3.37 Å.", "In HSE06 some of the charge is in a band at a charge of 0, so that state is left out.", "These further numbers aren't settled. A state at a charge of 0 isn't counted, since some of the charge is in a band. If it is counted, then by HSE06's own states, at 0 and −1, (0/−1) lies 0.10 eV above the valence-band top. The energy of so spread a hole depends on the cell. At its one k-point, the perfect crystal's highest filled level lies 0.16 eV below the valence-band top, and the hole gains up to 0.09 eV by exchange with itself."], "on_the_method": {"known_error": "Only two deep acceptors' levels were checked, which were 0.06 and 0.13 eV deeper than measured."}}, "run_times": {"this_property": ["Our DFT code, r²SCAN single point, 2 runs (5 atoms): 5 s (75 k-points) and 7 s (288 k-points) on 4 vCPUs (AMD EPYC).", "Our DFT code, r²SCAN single point with band energies, 2 runs (5 atoms, 75 k-points): 6 s (bands at 22 k-points) and 9 s (bands at 68 k-points) on 4 vCPUs (AMD EPYC).", "Our DFT code, HSE06 single point with band energies (5 atoms, 144 k-points, bands at 1 k-point): 16 s on 16 vCPUs (AMD EPYC).", "Our DFT code, r²SCAN single point with band energies (5 atoms, 144 k-points, bands at 4 k-points): 3 s on 4 vCPUs (AMD EPYC).", "Our DFT code, r²SCAN DFPT Γ-point phonons, permittivity and Born charges with their ground state (5 atoms, 144 k-points, 405-point k-mesh for the density and further k-points of its own for the field's response): 48 s on 16 vCPUs (Intel Xeon).", "pydefect, finite-size charge corrections, 8 runs: 1 to 4 s each on 4 vCPUs (AMD EPYC), summing to 18 s.", "Its runs, timed or not, include those on the perfect crystal, and the semilocal search for the defect's structures."]}}